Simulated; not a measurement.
{"formula": "YCu3Te3", "space_group": "R-3", "property": "band gap", "method": {"name": "HSE06, without phonons or spin–orbit coupling, but for the values that name the coupling", "program": "dft", "known_error": "In our tests on 80 compounds of Cu or Ag, HSE06 missed the measured gap by 0.35 eV on average, and was usually too narrow."}, "notes": ["The change that spin–orbit coupling makes to the gap is from HSE06 made self-consistent with it.", "Coordinates of k are in the reciprocal axes of the conventional cell."], "caution": "The crystal's structure or ground state is in some doubt; see the notes after the results.", "values": {"band_gap_eV": 1.31, "gap_type": "indirect", "valence_top_at": "Γ", "conduction_bottom_at": "zone-boundary point k = (0.5, 0, 0.5)", "least_direct_gap_eV": 1.79, "least_direct_gap_at": "Γ", "band_gap_with_spin_orbit_eV": 1.05, "least_direct_gap_with_spin_orbit_eV": 1.52}, "measured": ["Measured on Cu3YTe3 (trigonal, P-3): band gap 0.72 eV (thermal gap from conductivity)."], "structure": {"cell": {"a": 7.406, "c": 21.116}, "sites": [["Y", "6c", 0, 0, 0.163], ["Cu", "18f", 0.0216, 0.3706, 0.6271], ["Te", "18f", 0.0069, 0.3207, 0.4173]], "relaxed_in": "r²SCAN", "starting_structure": "a calculated one from the Materials Project"}, "ground_state": {"method": "r²SCAN", "program": "dft", "energy_above_hull_meV_per_atom": 45, "band_gap_eV": 0.89, "band_gap_with_spin_orbit_eV": 0.68, "magnetic_order": "none"}, "notes_on_the_results": {"notes": ["The remaining notes are on the crystal's structure and ground state.", "Another structure of this formula, one built by analogy with a form of ErCu₃Te₃, in space group Pnnm, lies 30 meV per atom below the crystal."]}, "run_times": {"this_property": ["HSE06 single point (14 atoms, 4×4×4 k-mesh): 34 s on 16 vCPUs (AMD EPYC).", "HSE06 single point (14 atoms, 4×4×4 k-mesh): 2.3 min on 16 vCPUs (AMD EPYC).", "HSE06 single point with band energies (14 atoms, 16 k-points, bands at 1 k-point): 31 s on 16 vCPUs (AMD EPYC).", "HSE06+SOC single point with band energies (14 atoms, 16 k-points, bands at 1 k-point): 2.4 min on 32 vCPUs (AMD EPYC).", "Together these used 2.2 vCPU-hours."]}}